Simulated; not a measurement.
{"material": "amorphous Ga₀.₈La₀.₂O₀.₉₁N₀.₃₉ on GaN", "family": "amorphous insulators on GaN and silicon carbide", "design": {"channel": "GaN", "host": "Ga", "guest": "La", "share": 0.2, "nitrogen": 0.3}, "what": "one cell of amorphous Ga₀.₈La₀.₂O₀.₉₁N₀.₃₉", "formula": "Ga40La10N20O45", "method": "Quenched from the melt with the learned potential PET-MAD, which also gave the vibrations, and relaxed with its cell in r²SCAN (our DFT code). The gap with vibrations is from one snapshot, so its difference from the gap at rest is noisy. A gap is at Γ. It passes over one filled level for every 20 anions, and up to as many empty ones that are spread over fewer than ten atoms. The optical permittivity is from r²SCAN in VASP.", "check_against_measurements": {"summary": "Barriers for holes were compared with 18 photoemission values from three groups, mostly of simple oxides on GaN. A change of insulator within one group's values was 0.63 eV off, against 1.03 eV for predicting no change, but among the metal oxides alone it was hardly better than predicting no change. Barriers for electrons failed the same check (1.6 eV off, no better than no change), and oxynitrides, the interface's own dipole and the other properties are unchecked.", "properties": {"barrier for holes": {"bar": "missed, with an error in a change of 0.63 eV, where 0.5 was allowed and predicting no change gives 1.03", "least_change_taken_as_resolved": "0.65 eV"}}, "failed": {"barrier for electrons": "an error in a change of 1.63 eV, against a bar of 0.50 and 1.60 for predicting no change"}}, "known_limit": "Against 12 measured cases on GaN and SiC, ten of this method's conduction edges were within about 0.8 eV, as often high as low. MgO's was about 3 eV too low, and that of an oxide of Al and Ti 1.5 eV too high. So a change in the barrier for electrons between insulators was no better than predicting none.", "caveats": ["By our own rule, a cell is partly crystallised if its cations' strongest Bragg peak is over half a perfect crystal's. Glassy ones have 0.15 to 0.4 of it, and some lie between.", "The hybrid's gaps of these glasses can miss those of real films by about 2 eV either way. Silica's is 9.9 eV against a measured 8.9 (Afanas'ev and Stesmans, 2000), and MgO's barriers on GaN are 2.3 eV for holes and 0.1 for electrons, against a measured 1.2 and 2.8 (Supardan and colleagues, 2019)."], "quench_ps": 14.1, "partly_crystallised": false, "density_g_cm3": 5.273, "optical_permittivity_zz": 4.088, "gap_ev": {"r2scan": 2.099, "hse06": 2.976, "dielectric_dependent_pbe0": 3.657, "dielectric_dependent_pbe0_with_vibrations": 3.49}, "cations": {"Ga": {"anions_around": 4.025, "median_bond_angstrom": 1.898}, "La": {"anions_around": 6.5, "median_bond_angstrom": 2.492}}, "largest_force_left_ev_angstrom": 0.026, "structure_from_learned_potential": {"lattice_angstrom": [[11.801, 0.0, 0.0], [0.0, 11.801, 0.0], [0.0, 0.0, 11.801]], "sites_fractional": [["N", 0.994, 0.8427, 0.7937], ["O", 0.4208, 0.3789, 0.2818], ["La", 0.466, 0.0108, 0.8185], ["N", 0.5845, 0.9457, 0.1229], ["Ga", 0.7233, 0.8499, 0.5518], ["Ga", 0.9232, 0.7325, 0.7016], ["Ga", 0.2496, 0.7611, 0.7279], ["Ga", 0.5314, 0.2118, 0.2958], ["N", 0.1224, 0.4602, 0.9224], ["La", 0.7081, 0.1333, 0.5161], ["O", 0.9369, 0.2221, 0.3072], ["Ga", 0.2456, 0.5048, 0.7996], ["La", 0.197, 0.0139, 0.591], ["O", 0.5745, 0.8534, 0.9014], ["Ga", 0.5495, 0.7349, 0.3968], ["Ga", 0.7742, 0.7169, 0.2998], ["Ga", 0.5903, 0.5837, 0.1737], ["O", 0.6434, 0.2414, 0.6933], ["O", 0.5265, 0.4552, 0.0747], ["Ga", 0.9701, 0.5296, 0.5736], ["O", 0.8072, 0.8928, 0.9807], ["Ga", 0.0797, 0.769, 0.473], ["O", 0.8146, 0.4966, 0.5735], ["Ga", 0.1481, 0.3739, 0.5793], ["O", 0.3042, 0.3662, 0.7516], ["O", 0.2132, 0.4424, 0.2937], ["Ga", 0.0656, 0.797, 0.9261], ["La", 0.666, 0.4912, 0.4397], ["O", 0.1861, 0.1802, 0.9081], ["O", 0.8967, 0.5928, 0.7827], ["N", 0.734, 0.5744, 0.244], ["O", 0.6217, 0.5585, 0.8352], ["O", 0.7936, 0.9599, 0.4568], ["Ga", 0.2981, 0.6717, 0.9902], ["O", 0.1776, 0.8078, 0.594], ["O", 0.3063, 0.5751, 0.1201], ["N", 0.7734, 0.3415, 0.1453], ["O", 0.3547, 0.7981, 0.0747], ["O", 0.3644, 0.8747, 0.7113], ["Ga", 0.1428, 0.3048, 0.9948], ["Ga", 0.3704, 0.4271, 0.1324], ["Ga", 0.6391, 0.3095, 0.0538], ["La", 0.3078, 0.702, 0.2742], ["Ga", 0.492, 0.0771, 0.12], ["N", 0.1015, 0.4936, 0.6766], ["O", 0.0406, 0.6918, 0.0517], ["O", 0.3632, 0.9654, 0.4933], ["N", 0.5412, 0.2252, 0.133], ["Ga", 0.0364, 0.5317, 0.0418], ["O", 0.5172, 0.483, 0.5834], ["Ga", 0.4117, 0.5983, 0.5844], ["Ga", 0.9569, 0.2102, 0.7016], ["Ga", 0.3344, 0.4498, 0.3929], ["O", 0.3388, 0.1318, 0.702], ["N", 0.7015, 0.7312, 0.4386], ["O", 0.897, 0.0282, 0.2031], ["O", 0.267, 0.3172, 0.0936], ["O", 0.6801, 0.1407, 0.3192], ["Ga", 0.3893, 0.9684, 0.3394], ["Ga", 0.9882, 0.1571, 0.1711], ["O", 0.2842, 0.3433, 0.5021], ["Ga", 0.4553, 0.8794, 0.5826], ["O", 0.3271, 0.5888, 0.4531], ["Ga", 0.9009, 0.9358, 0.3476], ["O", 0.6393, 0.0723, 0.8862], ["O", 0.5098, 0.606, 0.3096], ["N", 0.7838, 0.8214, 0.6982], ["O", 0.8837, 0.4902, 0.0017], ["Ga", 0.5171, 0.5598, 0.9487], ["O", 0.8973, 0.2138, 0.5568], ["N", 0.5782, 0.6751, 0.0462], ["N", 0.0389, 0.9209, 0.4271], ["Ga", 0.082, 0.512, 0.3341], ["Ga", 0.8394, 0.4861, 0.1657], ["O", 0.9193, 0.3433, 0.7798], ["O", 0.115, 0.2271, 0.6621], ["Ga", 0.0073, 0.4723, 0.805], ["O", 0.1926, 0.1086, 0.4262], ["N", 0.8879, 0.8055, 0.235], ["O", 0.3958, 0.0428, 0.9919], ["La", 0.2325, 0.9773, 0.0633], ["Ga", 0.6681, 0.9641, 0.9924], ["Ga", 0.8735, 0.9437, 0.7715], ["Ga", 0.9041, 0.9063, 0.1029], ["Ga", 0.7785, 0.2466, 0.2691], ["Ga", 0.2357, 0.227, 0.7742], ["Ga", 0.8667, 0.3231, 0.003], ["N", 0.73, 0.3027, 0.9193], ["N", 0.4087, 0.1021, 0.2645], ["N", 0.0337, 0.4239, 0.4629], ["La", 0.7361, 0.4297, 0.7464], ["Ga", 0.7311, 0.1766, 0.8199], ["O", 0.7748, 0.3368, 0.4031], ["N", 0.0013, 0.2585, 0.0534], ["Ga", 0.512, 0.8191, 0.0584], ["N", 0.8604, 0.0986, 0.7637], ["N", 0.2111, 0.7524, 0.8834], ["O", 0.3681, 0.5547, 0.9061], ["O", 0.4861, 0.7315, 0.545], ["N", 0.9905, 0.529, 0.2013], ["Ga", 0.1386, 0.9947, 0.3314], ["La", 0.4529, 0.293, 0.6184], ["O", 0.2527, 0.9074, 0.2662], ["O", 0.129, 0.0911, 0.2011], ["O", 0.9684, 0.6877, 0.5562], ["Ga", 0.008, 0.6953, 0.2152], ["O", 0.538, 0.2571, 0.4504], ["O", 0.3139, 0.6181, 0.7015], ["Ga", 0.9266, 0.3098, 0.44], ["La", 0.2496, 0.2373, 0.2879], ["La", 0.726, 0.7199, 0.8842], ["O", 0.5946, 0.9491, 0.5876], ["O", 0.4608, 0.8319, 0.3198], ["O", 0.0456, 0.9139, 0.0361], ["N", 0.1084, 0.6769, 0.3419]]}, "structure_after_r2scan": {"lattice_angstrom": [[11.903, 0.164, -0.066], [0.164, 11.881, 0.167], [-0.066, 0.167, 11.536]], "sites_fractional": [["N", 0.0128, 0.8599, 0.7839], ["O", 0.4194, 0.3718, 0.285], ["La", 0.4827, 0.0064, 0.8047], ["N", 0.5897, 0.9299, 0.1246], ["Ga", 0.7274, 0.8518, 0.5539], ["Ga", 0.9379, 0.7467, 0.7009], ["Ga", 0.2588, 0.7473, 0.7226], ["Ga", 0.5229, 0.2062, 0.2933], ["N", 0.1196, 0.46, 0.9281], ["La", 0.7025, 0.13, 0.5212], ["O", 0.9261, 0.2231, 0.3177], ["Ga", 0.2408, 0.5032, 0.8014], ["La", 0.1946, 0.0025, 0.5998], ["O", 0.5895, 0.8519, 0.8949], ["Ga", 0.551, 0.7423, 0.3905], ["Ga", 0.7673, 0.7343, 0.2835], ["Ga", 0.5876, 0.584, 0.1702], ["O", 0.6305, 0.2271, 0.6979], ["O", 0.529, 0.4524, 0.0769], ["Ga", 0.9739, 0.5379, 0.5758], ["O", 0.8234, 0.8989, 0.9669], ["Ga", 0.0835, 0.7694, 0.4672], ["O", 0.8204, 0.5094, 0.5823], ["Ga", 0.1436, 0.3716, 0.5854], ["O", 0.2957, 0.3589, 0.7581], ["O", 0.2067, 0.4363, 0.2933], ["Ga", 0.0767, 0.7962, 0.9207], ["La", 0.6773, 0.5185, 0.4428], ["O", 0.1837, 0.1763, 0.9233], ["O", 0.9117, 0.6109, 0.7891], ["N", 0.734, 0.5894, 0.2363], ["O", 0.6269, 0.5538, 0.8275], ["O", 0.7936, 0.9635, 0.4566], ["Ga", 0.3042, 0.6627, 0.9878], ["O", 0.1881, 0.8, 0.5858], ["O", 0.3134, 0.5721, 0.1257], ["N", 0.7686, 0.3515, 0.143], ["O", 0.3532, 0.7961, 0.06], ["O", 0.3693, 0.8622, 0.7183], ["Ga", 0.1389, 0.3086, 0.0018], ["Ga", 0.3735, 0.4219, 0.1288], ["Ga", 0.6353, 0.3129, 0.0549], ["La", 0.3067, 0.7063, 0.2707], ["Ga", 0.5011, 0.0691, 0.1146], ["N", 0.1027, 0.4943, 0.6795], ["O", 0.0318, 0.6947, 0.0457], ["O", 0.3615, 0.9578, 0.4966], ["N", 0.5413, 0.219, 0.1277], ["Ga", 0.0302, 0.5357, 0.0406], ["O", 0.5286, 0.4717, 0.583], ["Ga", 0.4213, 0.5879, 0.58], ["Ga", 0.9514, 0.2155, 0.7153], ["Ga", 0.3285, 0.4465, 0.3906], ["O", 0.3309, 0.1242, 0.7099], ["N", 0.7028, 0.7437, 0.4306], ["O", 0.9016, 0.0333, 0.1964], ["O", 0.2691, 0.3153, 0.0955], ["O", 0.6791, 0.1523, 0.3228], ["Ga", 0.3811, 0.9687, 0.339], ["Ga", 0.9814, 0.1682, 0.1764], ["O", 0.2782, 0.3423, 0.5054], ["Ga", 0.4564, 0.8672, 0.5843], ["O", 0.3329, 0.5839, 0.4479], ["Ga", 0.8991, 0.9383, 0.3444], ["O", 0.6396, 0.0735, 0.9024], ["O", 0.5138, 0.6116, 0.309], ["N", 0.7932, 0.8261, 0.704], ["O", 0.8757, 0.5012, 0.9976], ["Ga", 0.5198, 0.5552, 0.9403], ["O", 0.8781, 0.2331, 0.5727], ["N", 0.5739, 0.6705, 0.0346], ["N", 0.0368, 0.9207, 0.4251], ["Ga", 0.0797, 0.5118, 0.3345], ["Ga", 0.8353, 0.4924, 0.164], ["O", 0.9165, 0.3509, 0.7935], ["O", 0.1069, 0.2277, 0.6721], ["Ga", 0.0049, 0.4781, 0.8079], ["O", 0.1904, 0.1029, 0.4329], ["N", 0.8897, 0.8133, 0.229], ["O", 0.4073, 0.0337, 0.9822], ["La", 0.2366, 0.0037, 0.0592], ["Ga", 0.6768, 0.9503, 0.9938], ["Ga", 0.8772, 0.9466, 0.7887], ["Ga", 0.9201, 0.9137, 0.095], ["Ga", 0.7719, 0.2594, 0.2728], ["Ga", 0.2318, 0.2208, 0.7832], ["Ga", 0.8617, 0.335, 0.9946], ["N", 0.7234, 0.3062, 0.9165], ["N", 0.4042, 0.0969, 0.2524], ["N", 0.0281, 0.4251, 0.4666], ["La", 0.723, 0.4159, 0.7334], ["Ga", 0.7283, 0.1732, 0.8307], ["O", 0.7672, 0.3544, 0.403], ["N", 0.9953, 0.2705, 0.056], ["Ga", 0.5097, 0.816, 0.0481], ["N", 0.8611, 0.102, 0.7784], ["N", 0.2041, 0.7152, 0.8715], ["O", 0.3704, 0.5384, 0.9095], ["O", 0.4937, 0.7217, 0.5439], ["N", 0.9842, 0.5331, 0.2019], ["Ga", 0.134, 0.9978, 0.3312], ["La", 0.4444, 0.2859, 0.6211], ["O", 0.2469, 0.9107, 0.2648], ["O", 0.1247, 0.1036, 0.204], ["O", 0.9727, 0.6944, 0.5536], ["Ga", 0.0051, 0.6971, 0.2123], ["O", 0.516, 0.2207, 0.4576], ["O", 0.3228, 0.6048, 0.6963], ["Ga", 0.9176, 0.3183, 0.4469], ["La", 0.2501, 0.2351, 0.2953], ["La", 0.7382, 0.7049, 0.8807], ["O", 0.5919, 0.9408, 0.5943], ["O", 0.4534, 0.8336, 0.3152], ["O", 0.0631, 0.913, 0.0336], ["N", 0.1099, 0.6748, 0.3385]]}, "run_times": ["r²SCAN and HSE06 on the channel's crystal in our DFT code (4 atoms): 11 s on 16 vCPUs (Intel Xeon).", "melt, quench and vibrations of the glass with PET-MAD, 6 runs (115 atoms): 2,557 to 3,181 s each on 4 vCPUs (AMD EPYC).", "r²SCAN relaxation of the glass in our DFT code, 6 runs (115 atoms): 214 to 681 s each on 16 vCPUs (Intel Xeon).", "levels of the glass in our DFT code, once with HSE06 and twice with dielectric-dependent PBE0, 6 runs (115 atoms): 589 to 1,550 s each on 16 vCPUs (Intel Xeon).", "melt and quench of the insulator on the channel with PET-MAD, 10 runs (303 atoms): 1,294 to 3,641 s each on 16 vCPUs (AMD EPYC).", "r²SCAN relaxation of the stack in our DFT code, 10 runs (393 atoms): 434 to 1,323 s each on 16 vCPUs (Intel Xeon)."]}